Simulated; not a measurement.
{"formula": "Cu3TaSe3S", "space_group": "R3m", "property": "relaxed structure and formation energy", "method": {"name": "r²SCAN", "program": "dft", "known_error": "On compounds other than oxides and halides in our tests, it missed measured formation enthalpies by 0.06 eV per atom and volumes by 1.6% on average. Its competing phases and elements may have used any of our builds. Put on one zero, their energies agreed within 0.13 meV per atom in nine of ten, but about one magnetic run in fifty ended in another state."}, "notes": ["A learned potential took the relaxation's first steps, and DFT finished it. No distortion of lower symmetry was looked for, except any that an order of spins or orbitals brings, so the crystal may be unstable against one.", "The values with spin–orbit coupling rest on a further run, with no atom moved. All the others leave it out.", "The hull is built from a list of measured and predicted phases of these elements, in the same method. Most of those were relaxed by a learned potential and then loosely by DFT, which in a few left the potential's cell as it was.", "In our tests the cohesive energies of 22 transition metals missed by 0.4 eV per atom on average, and a compound carries its elements' errors in proportion.", "The formation energy is relative to fcc Cu, bcc Ta, trigonal Se and orthorhombic S₈.", "Our list of phases has no other structure of this formula, so none was compared.", "The relaxed crystal is itself among the listed phases, one from the Materials Project.", "r²SCAN puts Cu's and Ag's filled d levels too high, so such a compound's gap is typically 0.6 to 1.1 eV too narrow, and can close."], "structure": {"cell": {"a": 7.89, "c": 9.894}, "sites": [["Cu", "9b", 0.1637, 0.8363, 0], ["Ta", "3a", 0, 0, 0.1703], ["Se", "9b", 0.1689, 0.8311, 0.25], ["S", "3a", 0, 0, 0.9368]], "relaxed_in": "r²SCAN", "before_relaxation": {"source": "a calculated one from the Materials Project", "space_group": "R3m", "cell": {"a": 7.971, "c": 9.917}, "sites": [["Cu", "9b", 0.1638, 0.8362, 0], ["Ta", "3a", 0, 0, 0.1706], ["Se", "9b", 0.1685, 0.8315, 0.2513], ["S", "3a", 0, 0, 0.9364]]}}, "values": {"formation_energy_eV_per_atom": -0.632, "energy_above_hull_meV_per_atom": 0, "cohesive_energy_eV_per_atom": 4.4, "band_gap_eV": 1.82, "gap_is_direct": false, "least_direct_gap_eV": 2.29, "density_g_per_cm3": 5.98, "volume_Å3_per_atom": 22.22, "magnetic_order": "none", "formation_energy_with_spin_orbit_eV_per_atom": -0.631, "band_gap_with_spin_orbit_eV": 1.79, "least_direct_gap_with_spin_orbit_eV": 2.26, "dimensions_of_bonding": 3, "is_polar": true, "nearest_neighbours_Å": {"Ta–S": 2.31, "Cu–S": 2.32, "Ta–Se": 2.44}, "neighbours": {"Cu": "1 S at 2.32 Å, 3 Se (2 at 2.46 and 1 at 2.47 Å) and 2 Ta at 2.80 and 2.82 Å [CuSSe₃ tetrahedron]", "Ta": "1 S at 2.31 Å, 3 Se at 2.44 Å and 6 Cu (3 at 2.80 and 3 at 2.82 Å) [TaSSe₃ tetrahedron]", "Se": "1 Ta at 2.44 Å and 3 Cu (2 at 2.46 and 1 at 2.47 Å)", "S": "1 Ta at 2.31 Å and 3 Cu at 2.32 Å"}, "shortest_distances_of_other_pairs_Å": {"Cu–Cu": 3.88}, "lowest_mixture_of_other_formulas": [{"formula": "Cu3TaSe4", "space_group": "P-43m", "share_of_atoms": 0.5, "formation_energy_eV_per_atom": -0.599, "structure_is_from": "the Materials Project"}, {"formula": "Cu3TaSe2S2", "space_group": "Cmm2", "share_of_atoms": 0.5, "formation_energy_eV_per_atom": -0.664, "structure_is_from": "the Materials Project"}], "energy_above_that_mixture_meV_per_atom": -1}, "notes_on_the_results": {"notes": ["Through its 3 Se and 1 S, Cu shares edges with 2 Ta, and corners with 8 Cu (Cu–S/Se–Cu 109 to 113°). Through its 3 Se and 1 S, Ta shares edges with 6 Cu.", "No moments survive from a start with parallel spins.", "The band gap is indirect, from the zone-boundary point k = (0, 0, 1.5) to the zone-boundary point k = (0.5, 0, 0.5). The least direct gap lies at the zone-boundary point k = (0.5, 0, 0.5). Here k is in the reciprocal axes of the conventional cell."]}, "run_times": {"relaxation_and_ground_state": ["r²SCAN single point, 3 runs (8 atoms): from 9 s (32 k-points) to 15 s (54 k-points, spin-polarised) on 4 vCPUs (AMD EPYC), summing to 36 s.", "r²SCAN relaxation (8 atoms, 54 k-points, 4 steps): 13 s on 4 vCPUs (AMD EPYC).", "r²SCAN single point with band energies, 3 runs (8 atoms, 54 k-points): from 11 s (bands at 19 k-points) to 19 s (bands at 69 k-points) on 4 vCPUs (AMD EPYC), summing to 44 s.", "r²SCAN+SOC single point with band energies (8 atoms, 32 k-points, bands at 8 k-points): 25 s on 4 vCPUs (AMD EPYC).", "Together these used 7.9 vCPU-minutes."]}}